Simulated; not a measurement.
{"fragment": "SiH4", "formula": "SiH4", "covered_by": "Br*, 10 in the cell, or 7.4 a nm²", "face": "Mo₃Si(110)", "about": "Part of a network of reactions for the thermal atomic layer deposition of Mo3Si on itself. The slab was cut from the crystal at rev-vdW-DF2's lattice (a = 4.891 Å), and is 6.7 Å thick, with its lowest 44% of atoms held and Si outermost. In rev-vdW-DF2 it had the lowest surface energy of 15 endings of 5 low-index faces that aren't polar, each in its smallest cell, at chemical potentials midway between those of the film's equilibria with its two neighbouring solids. In rev-vdW-DF2's tests of this slab with Cl, CO and an adatom, a finer k-mesh than the energies' moved an energy of adsorption by up to 0.008 eV (0.5%), a wider cell (where the site was the same) by 0.005 eV (0.3%), and more held layers by 0.05 eV (3.1%), where the percentages are of those energies' mean size.", "method": "Plane-wave PAW DFT in our DFT code. rev-vdW-DF2 made the structures and vibrations, from starts that learned potentials proposed, and r²SCAN+rVV10, optB88-vdW and RPBE are single points on those structures. optB88-vdW is close kin to rev-vdW-DF2, so their agreement shows little. RPBE has no dispersion, so it binds large fragments too weakly, to the slab and to each other. A star marks what is adsorbed. Energies are electronic, with no zero-point energy unless they say so. PET-MAD ran with D3 dispersion. The slab is Mo48Si24, with its lowest 32 atoms held, in a cell of 1.35 nm² by 27.5 Å, with a dipole correction. Its k-mesh is 2×2 shifted for structures and 3×3 shifted for energies, which are extrapolated from a Gaussian smearing of 0.2 eV. Each energy had a search for lower electronic states. rev-vdW-DF2's also tested for a magnet, and the other methods have spin only where it found one. In a bond or a structure the slab's atoms are marked (s) and the layer's (l), and z is from the slab's highest atom under the layer alone. Atoms count as bonded within 1.22 times the sum of their covalent radii plus 0.1 Å, and hollows of different stacking aren't told apart. Wavenumbers are with the slab held still, so by the reduced mass the stretch of a bond to one of its atoms is too low, by up to about half where that atom is much the lighter. The layer is held still too, so the stretch of a heavy atom's bond to one of its light atoms can be several times too low. The layer's copies are spectators, and whatever the equation names is added to them. Every structure has that same count, which stay whole on the slab but are arranged anew, and its energy is taken against the layer alone, as its own search arranged it, which needn't be the lowest way. What is added can squeeze the spectators into the rest of a small cell, which can cost more than on a wide face at this coverage. Only a metal atom that is added, bare or in a complex, may bond to spectators, and not if one of its ligands is their like. Any other bond to one counts as another species, and so as another step. Whether such a layer would form, or last at a process's temperature, isn't tested here.", "the_layer_alone_in_rev-vdW-DF2": {"copies_by_their_bonds": {"Br to 1 Mo and 1 Si": 6, "Br to 1 Mo": 2, "Br to 1 Si": 2}}, "known_errors": ["Against 9 binding energies of H, O and small molecules on Ru, Rh and Ir, derived from measurements, the mean absolute error was 0.33 eV (29% of the mean size) in rev-vdW-DF2, 0.49 (43%) in r²SCAN+rVV10, 0.33 (29%) in optB88-vdW and 0.29 (25%) in RPBE. In rev-vdW-DF2, all of them were too strong. RPBE's error is mostly that of NH₃ and two alkanes, which it binds too weakly or not at all. In rev-vdW-DF2, 7 differences between them of over 0.2 eV (0.61 on average) were 25% off, and 100% had the right sign. So rev-vdW-DF2 missed our pass mark (0.2 eV and 25%, with differences under 50% off and 85% right in sign). Trends between faces are barely tested. No measured case had a halogen, a precursor or a large ligand, or was on Mo or a compound.", "That check is of clean faces. Among spectators only two values were checked, water's binding among O on Ru and CO's barrier to burning among O on Rh (with 0.44 of a layer, against the measured 0.5), and the mean absolute error was 0.18 eV (20% of the mean size) in rev-vdW-DF2, 0.33 (37%) in r²SCAN+rVV10, 0.18 (21%) in optB88-vdW and 0.27 (30%) in RPBE. These are too few for a pass.", "A lower arrangement may exist. A fragment that is no step's reactant has seldom had such a start.", "Of 161 random states and tops on covered faces, a search twice as long from another seed found one lower by over 0.1 eV for 29 (18%), by 1.12 eV at most, and only a higher one for 25. It found one for 1 of the 2 that had none.", "In 14 random cases with no spin in the narrower cells, VASP's r²SCAN+rVV10 gave the saddles' heights over their two ends within 0.008 eV of this program's on average (1.0% of their mean size), and 0.04 eV at worst."], "search": "The learned potential PET-MAD relaxed 56 starts, and then 48 changes to the lowest. The starts brought the free molecule down onto the layer or into a hole in it, or took its poses from the clean face, so a lower form may lie behind a barrier. Some were set aside, as it bonded to a spectator (10 starts). Another learned potential relaxed the lowest again. DFT relaxed 5 of the proposed structures.", "reaction": "SiH4(g) → SiH4*", "its_energy_eV": {"covered": {"rev-vdW-DF2": -0.19, "r²SCAN+rVV10": -0.19, "optB88-vdW": -0.25, "RPBE": 0.1, "range": "0.35 eV, 192% of their mean size (0.06 eV without RPBE)", "signs": "differ, but only by RPBE's"}, "clean": {"rev-vdW-DF2": -1.39, "r²SCAN+rVV10": -1.52, "optB88-vdW": -1.25, "RPBE": -0.84}}, "rise_from_the_clean_face_eV": {"rev-vdW-DF2": 1.21, "r²SCAN+rVV10": 1.33, "optB88-vdW": 1.0, "RPBE": 0.93, "range": "0.40 eV, 36% of their mean size (0.33 eV without RPBE)", "signs": "agree"}, "entrance": {"about": "A rough estimate of what it costs to get through the layer. PET-MAD pressed the molecule through the layer onto the slab and lifted it off in several ways, and DFT relaxed only the highest point of the lowest one or two, with the height of its centre held and springs that keep its bonds from stretching far, which can raise it. A point whose layer then moved by over 0.8 Å is passed over, so the easiest way in may be lower. It lay 1.8 Å from the slab. That is no saddle, it includes any rearranging of the layer, and the factor has no entropy.", "above_the_free_molecule_eV": {"rev-vdW-DF2": 0.64, "r²SCAN+rVV10": 0.6, "optB88-vdW": 0.69, "RPBE": 1.61, "range": "1.01 eV, 114% of their mean size (0.09 eV without RPBE)", "signs": "agree"}, "°C": [200, 300, 400], "log10_Boltzmann_factor": {"rev-vdW-DF2": [-6.8, -5.6, -4.8], "r²SCAN+rVV10": [-6.4, -5.3, -4.5], "optB88-vdW": [-7.3, -6.1, -5.2], "RPBE": [-17.2, -14.2, -12.1], "range": [10.8, 8.9, 7.6], "range_without_RPBE": [0.9, 0.8, 0.7]}}, "in_rev-vdW-DF2": {"bonded": "it lies clear of the slab", "bonded_on_the_clean_face": "Si to 2 Mo and 2 Si; H to 1 Mo (×2)", "bonds_to_the_slab_Å": "none, and the nearest contact is 3.99 Å", "own_bonds_Å": {"Si1–H2": 1.49, "Si1–H3": 1.49, "Si1–H4": 1.49, "Si1–H5": 1.49}, "bader_charge_e": 0.0, "bader_charges_e": {"Si1": 2.62, "H2": -0.65, "H3": -0.65, "H4": -0.66, "H5": -0.66}, "work_function_eV": {"the_layer_alone": 5.41, "with_it": 5.39}, "wavenumbers_cm-1": "41 46 55 100 116 141 881 885 887 946 948 2167 2173 2178 2181", "to_the_nearest_spectators_Å": ["H4–Br(l) 3.12", "H4–Br(l) 3.26", "H2–Br(l) 3.37"], "structure_Å": "Si1 0.00 0.00 4.77; H2 0.19 -1.45 4.51; H3 -1.45 0.30 4.93; H4 0.54 0.78 3.62; H5 0.73 0.39 6.00; Br(l) 2.92 0.08 1.73; Br(l) -1.21 2.77 1.71; Br(l) 0.98 -3.18 1.72"}, "notes": ["SiH4* is bound differently on the clean face (Si to 2 Mo and 2 Si; H to 1 Mo (×2)), so the two faces' values are of unlike states."], "run_times": ["a search for a fragment's layers with the learned potential PET-MAD (92 atoms): 2,892 s on 16 vCPUs (AMD EPYC).", "anneals by molecular dynamics, and relaxations with a learned potential, and not DFT (82 atoms): 86 s on one shared H100.", "relaxations with a learned potential, and not DFT, 2 runs (82 to 87 atoms): 1 to 2 s each on one shared H100.", "rev-vdW-DF2 relaxation of a slab in our DFT code, 9 runs (82 to 87 atoms): 75 to 394 s each on 16 vCPUs (AMD EPYC, Intel Xeon).", "rev-vdW-DF2 single point on a slab in our DFT code, with a search for lower electronic states, 7 runs (82 to 87 atoms): 21 to 397 s each on 16 vCPUs (AMD EPYC, Intel Xeon).", "a search for a fragment's poses with the learned potential PET-MAD (77 atoms): 244 s on 16 vCPUs (AMD EPYC).", "a search for a fragment's poses among spectators with the learned potential PET-MAD (87 atoms): 521 s on 16 vCPUs (AMD EPYC).", "r²SCAN+rVV10 single point on a slab in our DFT code, with a search for lower electronic states, 4 runs (82 to 87 atoms): 125 to 172 s each on 16 vCPUs (AMD EPYC).", "optB88-vdW single point on a slab in our DFT code, with a search for lower electronic states, 4 runs (82 to 87 atoms): 44 to 193 s each on 16 vCPUs (AMD EPYC, Intel Xeon).", "RPBE single point on a slab in our DFT code, with a search for lower electronic states, 4 runs (82 to 87 atoms): 39 to 86 s each on 16 vCPUs (AMD EPYC, Intel Xeon).", "rev-vdW-DF2 force constants of an adsorbate by finite differences in our DFT code (87 atoms): 451 s on 16 vCPUs (AMD EPYC).", "rev-vdW-DF2 relaxation with a molecule's height held in our DFT code, with the learned potential PET-MAD choosing the steps, 2 runs (87 atoms): 85 to 123 s each on 16 vCPUs (AMD EPYC, Intel Xeon)."]}